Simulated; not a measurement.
{"formula": "C15H13NO3", "space_group": "P-1", "property": "electric field gradients and quadrupole couplings", "method": {"name": "r²SCAN+rVV10", "program": "dft", "known_error": "In our tests on 74 crystals, 83 quadrupole couplings of various elements lay typically 10% from the measured ones, and within 25% four times in five, though small ones can be far off."}, "notes": ["The gradients are for atoms at rest. Vzz is the tensor's principal value of largest size. A coupling is the size of eQVzz/h, for the isotope's tabulated quadrupole moment Q (Stone, IAEA, INDC(NDS)-0833, 2021). A site's number counts its element's sites in the structure's order.", "Our tests had no ²H, and no ¹⁴N in a molecule. Where water or a CH₃, NH₃ or NH₄ group turns, a measured coupling is an average, and can be far smaller.", "The remaining notes are on the crystal's structure and ground state.", "In a crystal of molecules, the gap in r²SCAN+rVV10 was typically 35 to 45% narrower than by G₀W₀ in our tests."], "caution": "Some of these results are doubtful; see the notes after them.", "values": {"sites": {"C1": {"Vzz_1e21_V_per_m2": 3.18, "asymmetry": 0.07}, "C2": {"Vzz_1e21_V_per_m2": 2.95, "asymmetry": 0.08}, "C3": {"Vzz_1e21_V_per_m2": 3.04, "asymmetry": 0.09}, "C4": {"Vzz_1e21_V_per_m2": 3.83, "asymmetry": 0.3}, "C5": {"Vzz_1e21_V_per_m2": 2.33, "asymmetry": 0.61}, "C6": {"Vzz_1e21_V_per_m2": 3.18, "asymmetry": 0.05}, "C7": {"Vzz_1e21_V_per_m2": 2.98, "asymmetry": 0.08}, "C8": {"Vzz_1e21_V_per_m2": 2.56, "asymmetry": 0.17}, "C9": {"Vzz_1e21_V_per_m2": 3.0, "asymmetry": 0.17}, "C10": {"Vzz_1e21_V_per_m2": 1.26, "asymmetry": 0.91}, "C11": {"Vzz_1e21_V_per_m2": 3.69, "asymmetry": 0.42}, "C12": {"Vzz_1e21_V_per_m2": 2.34, "asymmetry": 0.3}, "C13": {"Vzz_1e21_V_per_m2": 2.7, "asymmetry": 0.22}, "C14": {"Vzz_1e21_V_per_m2": 1.95, "asymmetry": 0.5}, "C15": {"Vzz_1e21_V_per_m2": -3.47, "asymmetry": 0.42}, "H1": {"Vzz_1e21_V_per_m2": 2.63, "asymmetry": 0.05, "isotope": "2H", "quadrupole_coupling_size_MHz": 0.182, "highest_NQR_line_MHz": 0.138}, "H2": {"Vzz_1e21_V_per_m2": 2.86, "asymmetry": 0.06, "isotope": "2H", "quadrupole_coupling_size_MHz": 0.197, "highest_NQR_line_MHz": 0.151}, "H3": {"Vzz_1e21_V_per_m2": 2.85, "asymmetry": 0.06, "isotope": "2H", "quadrupole_coupling_size_MHz": 0.197, "highest_NQR_line_MHz": 0.151}, "H4": {"Vzz_1e21_V_per_m2": 2.88, "asymmetry": 0.06, "isotope": "2H", "quadrupole_coupling_size_MHz": 0.199, "highest_NQR_line_MHz": 0.152}, "H5": {"Vzz_1e21_V_per_m2": 2.74, "asymmetry": 0.05, "isotope": "2H", "quadrupole_coupling_size_MHz": 0.19, "highest_NQR_line_MHz": 0.144}, "H6": {"Vzz_1e21_V_per_m2": 2.92, "asymmetry": 0.07, "isotope": "2H", "quadrupole_coupling_size_MHz": 0.201, "highest_NQR_line_MHz": 0.155}, "H7": {"Vzz_1e21_V_per_m2": 2.85, "asymmetry": 0.06, "isotope": "2H", "quadrupole_coupling_size_MHz": 0.197, "highest_NQR_line_MHz": 0.151}, "H8": {"Vzz_1e21_V_per_m2": 2.83, "asymmetry": 0.06, "isotope": "2H", "quadrupole_coupling_size_MHz": 0.196, "highest_NQR_line_MHz": 0.149}, "H9": {"Vzz_1e21_V_per_m2": 2.79, "asymmetry": 0.06, "isotope": "2H", "quadrupole_coupling_size_MHz": 0.193, "highest_NQR_line_MHz": 0.147}, "H10": {"Vzz_1e21_V_per_m2": 2.68, "asymmetry": 0.05, "isotope": "2H", "quadrupole_coupling_size_MHz": 0.185, "highest_NQR_line_MHz": 0.141}, "H11": {"Vzz_1e21_V_per_m2": 2.86, "asymmetry": 0.07, "isotope": "2H", "quadrupole_coupling_size_MHz": 0.198, "highest_NQR_line_MHz": 0.152}, "H12": {"Vzz_1e21_V_per_m2": 2.87, "asymmetry": 0.07, "isotope": "2H", "quadrupole_coupling_size_MHz": 0.198, "highest_NQR_line_MHz": 0.152}, "H13": {"Vzz_1e21_V_per_m2": 2.52, "asymmetry": 0.05, "isotope": "2H", "quadrupole_coupling_size_MHz": 0.174, "highest_NQR_line_MHz": 0.133}, "O1": {"Vzz_1e21_V_per_m2": -22.9, "asymmetry": 0.56, "isotope": "17O", "quadrupole_coupling_size_MHz": 14.2, "highest_NQR_line_MHz": 4.03}, "O2": {"Vzz_1e21_V_per_m2": -22.1, "asymmetry": 0.6, "isotope": "17O", "quadrupole_coupling_size_MHz": 13.7, "highest_NQR_line_MHz": 3.86}, "O3": {"Vzz_1e21_V_per_m2": 17.2, "asymmetry": 0.9, "isotope": "17O", "quadrupole_coupling_size_MHz": 10.6, "highest_NQR_line_MHz": 2.86}, "N": {"Vzz_1e21_V_per_m2": -3.15, "asymmetry": 0.05, "Vzz_axis": "at 62° to its shortest bond (to O)", "isotope": "14N", "quadrupole_coupling_size_MHz": 1.56, "highest_NQR_line_MHz": 1.19}}}, "structure": {"cell": {"a": 5.281, "b": 9.723, "c": 12.07, "alpha": 71.16, "beta": 81.53, "gamma": 82.31}, "sites": [["C", "2i", 0.0213, 0.182, 0.3096], ["C", "2i", 0.011, 0.0073, 0.2071], ["C", "2i", 0.1294, 0.1173, 0.224], ["C", "2i", 0.1673, 0.3098, 0.6915], ["C", "2i", 0.2175, 0.0379, 0.7243], ["C", "2i", 0.2092, 0.8605, 0.6237], ["C", "2i", 0.2432, 0.6753, 0.019], ["C", "2i", 0.2644, 0.5327, 0.0946], ["C", "2i", 0.3281, 0.9699, 0.6411], ["C", "2i", 0.312, 0.4364, 0.6879], ["C", "2i", 0.3378, 0.1649, 0.7324], ["C", "2i", 0.3673, 0.782, 0.0371], ["C", "2i", 0.4129, 0.4976, 0.1873], ["C", "2i", 0.4633, 0.3967, 0.7915], ["C", "2i", 0.4894, 0.2541, 0.8676], ["H", "2i", -0.0154, 0.3039, 0.7474], ["H", "2i", 0.1164, 0.2646, 0.3257], ["H", "2i", 0.0959, 0.9566, 0.1407], ["H", "2i", 0.1311, 0.7042, 0.9451], ["H", "2i", 0.178, 0.5328, 0.6857], ["H", "2i", 0.1707, 0.4487, 0.0796], ["H", "2i", 0.3076, 0.1516, 0.1709], ["H", "2i", 0.2951, 0.8079, 0.5587], ["H", "2i", 0.3521, 0.8939, 0.9797], ["H", "2i", 0.4437, 0.4636, 0.6068], ["H", "2i", 0.4375, 0.3863, 0.2452], ["H", "2i", 0.5089, 0.0031, 0.5903], ["H", "2i", 0.5238, 0.1767, 0.6778], ["O", "2i", 0.1247, 0.6648, 0.4438], ["O", "2i", 0.2807, 0.3307, 0.493], ["O", "2i", 0.3768, 0.1432, 0.8518], ["N", "2i", 0.102, 0.3277, 0.5705]], "relaxed_in": "r²SCAN+rVV10", "starting_structure": "a measured one from the Crystallography Open Database"}, "ground_state": {"method": "r²SCAN+rVV10", "program": "dft", "energy_above_hull_meV_per_atom": 291, "magnetic_order": "none"}, "notes_on_the_results": {"notes": ["By Löwdin's projections, N's p orbital along the axis of Vzz holds 1.14 electrons, and the two across it 1.04 each on average. These counts move charge from anions to cations, so they compare only between sites with like neighbours, and to about 0.03 electron. In our tests an imbalance of under 0.2 electron followed the gradient poorly.", "Where the asymmetry is near 1, Vzz's sign and axis say little.", "The remaining notes are on the crystal's structure and ground state.", "Its volume ends 8% smaller than in the measured structure from which it began. The calculation leaves out thermal and zero-point expansion."]}, "run_times": {"this_property": ["r²SCAN+rVV10 single point with electric field gradients (64 atoms, 80 k-points): 28 s on 16 vCPUs (Intel Xeon).", "r²SCAN+rVV10 single point (64 atoms, 80 k-points): 48 s on 16 vCPUs (AMD EPYC).", "Together these used 20 vCPU-minutes."]}}